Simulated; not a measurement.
{"formula": "Mg2Ni3Ga", "space_group": "R-3m", "property": "orbital make-up of the electronic states", "method": {"name": "r²SCAN, with Löwdin's projections of the states", "program": "our DFT code", "known_error": "In our tests on 61 crystals, our DFT code and VASP agreed within 0.05 eV on a centre and 1 point on a share nine times in ten, but another choice of orbitals often changes a share by 10 to 60% of itself, and typically moves a centre by 0.1 eV, or by 0.3 for an early metal's d and 0.7 for a metal's p."}, "notes": ["Our DFT code projects the states on free atoms' orbitals, made orthogonal by Löwdin's method, and our own script averages over energy, so counts and shares are approximate.", "A shell's centre is the mean energy of the middle 80% of its filled states, over all its element's atoms, and its marks are the means around their 10% and 90% points. Its count includes its share of the bonds, so a formally empty shell has one too.", "Energies are from the Fermi level, and states are counted down to −12 eV, or −17 for Ga 4s and Ga 4p. A shell may have gaps between its marks, so its centre is a mean and needn't be a level. Weight in a distant band can pull a mark far out, and the centre too.", "Densities of states are of both spins, and are converged to about 5%, except beside narrow peaks and in dips. Those at the Fermi level are averaged over about 0.1 eV, so beside a steep edge they take in its tail.", "The rest of the states lies in shells that aren't named, such as most elements' outer s, or in no orbital, as between the atoms. Most metals' empty p shells aren't projected on, so their neighbours' counts and shares take in part of that weight."], "values": {"filled_shells": {"Ni 3d": {"electrons_per_atom": 9.0, "centre_eV": -1.72, "lower_mark_eV": -3.1, "upper_mark_eV": -0.6}, "Ga 4s": {"electrons_per_atom": 1.4, "centre_eV": -7.29, "lower_mark_eV": -9.1, "upper_mark_eV": -2.5}, "Ga 4p": {"electrons_per_atom": 3.0, "centre_eV": -3.77, "lower_mark_eV": -5.8, "upper_mark_eV": -1.1}}, "states_at_the_fermi_level_per_eV_per_atom": 0.38, "mean_states_per_eV_per_atom_in_ranges_from_the_fermi_level": {"−1.5 to 0 eV": 1.44, "−0.3 to 0 eV": 0.62, "0 to 0.3 eV": 0.42, "0 to 1.5 eV": 0.37}, "shares_at_the_fermi_level_percent": {"Ni 3d": 58, "Ga 4p": 12, "Ga 4s": 2, "the rest": 29}, "states_at_the_fermi_level_per_eV_per_atom_of_its_element": {"Ni 3d": 0.44, "Ga 4s": 0.039, "Ga 4p": 0.27}}, "structure": {"cell": {"a": 4.971, "c": 11.385}, "sites": [["Mg", "6c", 0, 0, 0.3766], ["Ni", "9d", 0.5, 0, 0.5], ["Ga", "3a", 0, 0, 0]], "relaxed_in": "r²SCAN", "starting_structure": "a calculated one from the Open Quantum Materials Database"}, "ground_state": {"method": "r²SCAN", "program": "our DFT code", "energy_above_hull_meV_per_atom": 0, "magnetic_order": "none"}, "notes_on_the_results": {"notes": ["Within 1.5 eV of the Fermi level the density of states, per eV and atom and averaged over about 0.1 eV, is highest (2.36) at −0.85 eV. It stays above half of that from −2.58 to −0.53 eV, which reaches beyond those 1.5 eV. Within 1.5 eV of the Fermi level it is lowest (0.19) at the upper end of that range."]}, "run_times": {"this_property": ["Our DFT code, r²SCAN single point with density of states (6 atoms, 9×9×9 k-mesh, 16×16×16 k-mesh for the density of states): 12 s on 16 vCPUs (AMD EPYC)."]}}